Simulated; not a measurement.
{"material": "amorphous SiO₂/largely crystalline HfO₂ with an oxide layer of 75% Ag and 25% Mg", "family": "dipole layers between amorphous silica and largely crystalline hafnia", "design": {"dopant": "Mg", "codopant": "Ag", "share": 75}, "added_cations_1e14_per_cm2": {"Ag": 5.44, "Mg": 1.81}, "method": "Learned potentials made this structure. NEP89 quenched the two films, and PET-MAD relaxed them, and then, with every mass set to 25 u, melted the middle of the stack at 5000 K, held it at 3200 K for 4.5 ps, cooled it to 1400 K in 9 ps and then to 100 K, and relaxed it. r²SCAN at 500 eV (PAW, Γ point, dipole correction) then relaxed it for up to 12 steps, towards 0.12 eV/Å. Atoms tagged 0 stayed where the potentials put them, and those tagged 2 moved as one body. The undoped stacks' and crystalline oxides' values were calculated beforehand in the DFT code, with the same PAW files. A threshold shift is the vacuum step of a blank, which is the same stack with a layer of HfO₂, less this stack's.", "check_against_measurements": "This method missed its check: for six elements, differences between mean shifts were 0.32 V off, where 0.25 was allowed and predicting no change gives 0.44. That supports a large change's direction, and not its size. The other quantities are unchecked. No measured shift was compared for Ag.", "limits": "There is no silicon channel, gate metal or fixed charge, and the layer was put at the interface by hand. The potentials have no explicit long-range electrostatics. PET-MAD's energies favour large dipoles more than r²SCAN's do, so it probably exaggerates differences between layers. The slab's free faces can set its gap. The melt's height is fixed by an assumed volume for each oxide, which the added thickness mostly repeats.", "note": "This is one small glass. Its step scatters from glass to glass by 0.6 to 1.2 V, depending on the layer, so only the mean of many is a prediction. A state's shares are as the DFT code divides it among the atoms, and another division would give other shares.", "zero_of_the_shifts": "The blank only adds HfO₂ to HfO₂, which should shift nothing, yet its vacuum step lies 0.26 ± 0.05 V from that of the stack with no layer, for an unknown cause. So the zero of these shifts is unsure by about that much, and those from the blank were mostly more negative than the measured ones.", "threshold_shift_of_all_cells_V": {"mean": -0.831, "standard_error": 0.078, "cells": 123, "mean_from_the_stack_with_no_layer": -0.569}, "r2SCAN": {"vacuum_step_hafnia_less_silica_eV": -1.159, "slab_gap_eV": 2.494, "highest_filled_state_shares": {"O": 0.43, "Si": 0.0, "Hf": 0.03, "Mg": 0.0, "Ag": 0.54}, "lowest_empty_state_shares": {"O": 0.39, "Si": 0.03, "Hf": 0.02, "Mg": 0.0, "Ag": 0.55}, "threshold_shift_V": -0.458, "largest_force_left_eV_per_angstrom": 0.116, "dopants": {"Ag": {"effective_coordination_number": 3.59, "oxygen_bond_angstrom": 2.358, "share_of_its_oxygens_on_Si": 0.57, "share_of_its_oxygens_on_Hf": 0.62}, "Mg": {"effective_coordination_number": 3.88, "oxygen_bond_angstrom": 1.966, "share_of_its_oxygens_on_Si": 0.57, "share_of_its_oxygens_on_Hf": 0.57}}, "Si_O_Si_bridges": 42, "oxygens_on_one_Si": 12, "O_O_bonds": 0}, "structure_from_the_learned_potentials": {"cell_angstrom": [10.5, 10.5, 28.0], "elements": "O O O O Si O Si O O O O O Si O O Si Si Si O Si Si O O O Si O Si O O Si O O O Si O O O O O Si Si O O Si O O O O O Si Si O O O O O O Si Si O Si O O O Si Si O O Si O O Si O O Hf Hf O O O O O O O O O Hf Hf O Hf O Hf Hf Hf Hf O O Hf O Hf O O O O O O O O Hf Hf O Hf Hf Hf O O O Hf O O O O O O Hf O Hf O O O O O O Hf Hf O O O Hf O O O O Hf Hf Mg Ag Ag Ag Ag O Ag O O Ag Mg O O", "tags": "1011000011011110101110010000111011011111000100010111010000001110010100101121121211222112121112222122121112122222112222212112111112122121111222121111111111111", "positions_angstrom": [[3.327, 7.722, 10.341], [8.443, 6.073, 7.677], [6.782, 5.577, 12.1], [4.878, 9.5, 11.5], [9.724, 2.888, 8.158], [2.887, 0.908, 7.863], [4.263, 3.494, 6.831], [10.034, 6.24, 5.667], [0.87, 9.469, 9.868], [0.168, 0.948, 11.518], [4.219, 4.968, 6.164], [9.497, 6.654, 10.106], [3.514, 1.74, 9.099], [5.008, 5.648, 10.117], [3.066, 3.559, 12.161], [7.697, 0.242, 5.688], [9.923, 2.347, 11.071], [8.454, 5.959, 6.044], [6.668, 0.861, 11.65], [1.878, 4.442, 11.609], [6.541, 5.682, 13.738], [3.634, 6.554, 8.026], [2.22, 6.694, 5.861], [8.578, 2.616, 12.006], [1.938, 1.7, 6.776], [7.77, 4.581, 5.454], [6.352, 8.117, 5.948], [4.83, 7.526, 5.804], [7.554, 4.907, 9.699], [5.717, 0.07, 10.632], [6.096, 3.306, 11.026], [3.028, 2.708, 6.075], [8.918, 8.891, 8.888], [8.942, 5.546, 9.121], [8.655, 2.882, 6.971], [9.398, 2.053, 9.536], [3.474, 7.804, 12.999], [7.535, 4.9, 14.682], [2.328, 1.441, 10.198], [6.923, 2.394, 12.108], [7.491, 9.409, 8.331], [9.236, 10.458, 5.245], [0.541, 7.594, 7.762], [1.422, 0.212, 10.799], [6.641, 9.567, 5.216], [3.904, 3.24, 8.423], [10.012, 4.357, 8.793], [6.686, 9.67, 9.702], [6.643, 8.289, 7.531], [3.55, 6.245, 9.65], [6.305, 4.874, 10.698], [2.371, 9.862, 11.832], [7.672, 0.173, 7.322], [7.561, 9.39, 16.017], [0.144, 10.117, 7.529], [0.609, 8.67, 5.361], [5.844, 3.1, 6.66], [0.024, 8.908, 8.61], [0.727, 7.261, 6.162], [7.322, 1.73, 5.136], [5.933, 9.399, 16.054], [0.475, 3.564, 11.293], [1.391, 5.519, 12.756], [1.306, 0.767, 5.604], [0.179, 10.134, 5.899], [3.494, 8.654, 11.648], [0.671, 2.4, 7.577], [5.012, 9.391, 14.725], [3.73, 6.478, 6.428], [7.495, 7.1, 5.402], [4.845, 1.041, 9.688], [7.357, 3.101, 6.042], [5.546, 5.488, 18.99], [2.366, 0.745, 17.377], [7.524, 7.231, 22.436], [1.356, 3.924, 18.768], [0.019, 7.417, 17.1], [8.672, 1.982, 22.864], [3.666, 2.236, 15.001], [8.998, 3.733, 21.051], [7.546, 9.144, 18.762], [8.095, 4.083, 17.785], [3.422, 5.478, 22.861], [1.024, 3.729, 20.858], [0.985, 8.981, 22.816], [1.09, 0.074, 18.676], [9.254, 2.159, 17.442], [8.674, 8.98, 22.864], [6.349, 3.574, 18.614], [6.273, 3.734, 20.851], [4.484, 7.394, 14.664], [3.896, 1.87, 16.89], [1.247, 7.333, 18.779], [7.525, 3.732, 22.437], [3.428, 8.985, 22.86], [6.232, 8.983, 22.805], [4.864, 8.984, 21.331], [0.113, 3.73, 17.222], [10.116, 8.982, 21.342], [3.427, 1.982, 22.86], [8.601, 2.206, 15.648], [3.744, 3.732, 21.043], [10.216, 8.911, 19.227], [2.981, 3.299, 17.894], [2.774, 6.755, 15.494], [3.748, 7.232, 21.051], [10.301, 5.533, 19.133], [4.864, 1.984, 21.33], [7.527, 0.23, 22.437], [0.983, 1.983, 22.819], [10.115, 1.983, 21.343], [2.277, 3.73, 22.441], [6.256, 0.22, 18.832], [2.273, 8.948, 18.753], [8.997, 7.235, 21.046], [6.227, 5.483, 22.808], [2.277, 7.232, 22.441], [6.274, 7.23, 20.849], [1.026, 7.235, 20.857], [5.615, 3.226, 16.807], [3.747, 0.234, 21.044], [2.352, 5.71, 18.671], [5.103, 8.988, 19.262], [2.282, 0.231, 22.442], [2.368, 5.282, 10.235], [6.232, 7.401, 18.63], [5.066, 1.928, 19.164], [0.195, 2.006, 19.188], [7.616, 1.718, 18.593], [0.98, 5.486, 22.809], [5.429, 0.206, 16.937], [8.67, 5.484, 22.86], [4.861, 5.481, 21.333], [1.082, 6.54, 14.431], [6.231, 1.985, 22.804], [0.158, 8.142, 13.816], [6.498, 7.295, 13.983], [9.438, 5.514, 17.211], [7.974, 6.913, 17.641], [9.0, 0.232, 21.051], [1.026, 0.231, 20.861], [6.275, 0.231, 20.851], [9.018, 8.838, 17.456], [10.111, 5.485, 21.336], [4.292, 3.457, 13.612], [3.862, 5.262, 16.928], [10.247, 7.39, 11.885], [8.529, 8.117, 14.1], [3.451, 0.457, 13.767], [10.212, 5.498, 15.324], [7.63, 7.811, 11.207], [5.442, 7.919, 16.709], [4.951, 5.355, 14.112], [9.594, 3.661, 14.093], [6.954, 3.146, 15.325], [9.973, 0.166, 17.338], [6.236, 2.708, 13.519]]}, "structure_after_r2SCAN": {"cell_angstrom": [10.5, 10.5, 28.0], "elements": "O O O O Si O Si O O O O O Si O O Si Si Si O Si Si O O O Si O Si O O Si O O O Si O O O O O Si Si O O Si O O O O O Si Si O O O O O O Si Si O Si O O O Si Si O O Si O O Si O O Hf Hf O O O O O O O O O Hf Hf O Hf O Hf Hf Hf Hf O O Hf O Hf O O O O O O O O Hf Hf O Hf Hf Hf O O O Hf O O O O O O Hf O Hf O O O O O O Hf Hf O O O Hf O O O O Hf Hf Mg Ag Ag Ag Ag O Ag O O Ag Mg O O", "tags": "1011000011011110101110010000111011011111000100010111010000001110010100101121121211222112121112222122121112122222112222212112111112122121111222121111111111111", "positions_angstrom": [[3.299, 7.71, 10.345], [8.443, 6.073, 7.677], [6.829, 5.626, 11.996], [4.888, 9.473, 11.452], [9.724, 2.888, 8.158], [2.887, 0.908, 7.863], [4.263, 3.494, 6.831], [10.034, 6.24, 5.667], [0.862, 9.481, 9.867], [0.163, 0.954, 11.528], [4.219, 4.968, 6.164], [9.52, 6.65, 10.079], [3.501, 1.75, 9.1], [5.013, 5.664, 10.083], [3.138, 3.593, 12.081], [7.697, 0.242, 5.688], [9.942, 2.359, 11.059], [8.454, 5.959, 6.044], [6.63, 0.889, 11.658], [1.923, 4.456, 11.553], [6.676, 5.798, 13.629], [3.634, 6.554, 8.026], [2.22, 6.694, 5.861], [8.581, 2.643, 11.941], [1.938, 1.7, 6.776], [7.77, 4.581, 5.454], [6.352, 8.117, 5.948], [4.83, 7.526, 5.804], [7.556, 4.893, 9.638], [5.714, 0.079, 10.626], [6.092, 3.324, 10.974], [3.028, 2.708, 6.075], [8.915, 8.877, 8.879], [8.95, 5.546, 9.11], [8.655, 2.882, 6.971], [9.424, 2.042, 9.526], [3.454, 7.853, 12.999], [7.737, 5.036, 14.514], [2.292, 1.468, 10.175], [6.942, 2.431, 12.054], [7.491, 9.409, 8.331], [9.236, 10.458, 5.245], [0.541, 7.594, 7.762], [1.41, 0.23, 10.79], [6.641, 9.567, 5.216], [3.904, 3.24, 8.423], [10.012, 4.357, 8.793], [6.707, 9.712, 9.697], [6.643, 8.289, 7.531], [3.549, 6.248, 9.634], [6.315, 4.888, 10.637], [2.394, 9.898, 11.799], [7.672, 0.173, 7.322], [7.764, 9.542, 15.758], [0.144, 10.117, 7.529], [0.609, 8.67, 5.361], [5.844, 3.1, 6.66], [0.024, 8.908, 8.61], [0.727, 7.261, 6.162], [7.322, 1.73, 5.136], [6.135, 9.569, 15.807], [0.504, 3.572, 11.301], [1.505, 5.585, 12.665], [1.306, 0.767, 5.604], [0.179, 10.134, 5.899], [3.488, 8.671, 11.626], [0.671, 2.4, 7.577], [5.156, 9.526, 14.52], [3.73, 6.478, 6.428], [7.495, 7.1, 5.402], [4.82, 1.039, 9.694], [7.357, 3.101, 6.042], [5.8, 5.653, 18.761], [2.586, 0.843, 17.146], [7.767, 7.393, 22.195], [1.557, 4.084, 18.536], [0.241, 7.582, 16.841], [8.915, 2.144, 22.623], [3.749, 2.356, 14.865], [9.241, 3.895, 20.81], [7.785, 9.313, 18.509], [8.306, 4.234, 17.529], [3.665, 5.64, 22.621], [1.267, 3.891, 20.617], [1.228, 9.143, 22.576], [1.307, 0.216, 18.447], [9.485, 2.315, 17.205], [8.916, 9.142, 22.623], [6.588, 3.72, 18.393], [6.516, 3.896, 20.611], [4.636, 7.518, 14.595], [4.102, 2.0, 16.721], [1.476, 7.481, 18.526], [7.768, 3.894, 22.197], [3.671, 9.147, 22.62], [6.475, 9.145, 22.564], [5.107, 9.146, 21.09], [0.329, 3.888, 16.974], [10.359, 9.144, 21.101], [3.67, 2.144, 22.619], [8.805, 2.327, 15.425], [3.986, 3.894, 20.802], [10.438, 9.062, 18.975], [3.183, 3.416, 17.728], [2.953, 6.882, 15.446], [3.991, 7.394, 20.81], [10.509, 5.702, 18.887], [5.106, 2.146, 21.09], [7.77, 0.392, 22.196], [1.226, 2.145, 22.578], [10.358, 2.145, 21.102], [2.52, 3.892, 22.2], [6.495, 0.378, 18.6], [2.491, 9.096, 18.542], [9.24, 7.397, 20.805], [6.47, 5.645, 22.567], [2.52, 7.394, 22.201], [6.517, 7.392, 20.609], [1.269, 7.397, 20.616], [5.805, 3.385, 16.61], [3.99, 0.396, 20.803], [2.57, 5.852, 18.48], [5.347, 9.159, 19.022], [2.525, 0.393, 22.202], [2.365, 5.262, 10.153], [6.474, 7.57, 18.402], [5.299, 2.074, 18.933], [0.411, 2.161, 18.948], [7.848, 1.884, 18.363], [1.223, 5.648, 22.568], [5.672, 0.378, 16.7], [8.913, 5.646, 22.62], [5.104, 5.643, 21.092], [1.304, 6.734, 14.285], [6.474, 2.147, 22.564], [0.345, 8.311, 13.67], [6.639, 7.418, 13.81], [9.64, 5.672, 16.97], [8.193, 7.084, 17.395], [9.243, 0.394, 20.811], [1.269, 0.393, 20.621], [6.518, 0.393, 20.61], [9.251, 9.003, 17.195], [10.354, 5.647, 21.096], [4.387, 3.587, 13.524], [4.17, 5.387, 16.794], [10.333, 7.428, 11.804], [8.688, 8.273, 13.91], [3.415, 0.536, 13.721], [10.411, 5.676, 15.104], [7.696, 7.867, 11.232], [5.662, 8.103, 16.503], [5.098, 5.475, 14.052], [9.895, 3.765, 13.959], [7.162, 3.29, 15.165], [10.2, 0.322, 17.09], [6.303, 2.809, 13.466]]}, "run_times": ["melt and quench of 2 cells with the learned potential PET-MAD, 64 runs (157 atoms): 2,581 to 6,597 s each on 4 vCPUs (AMD EPYC, Intel Xeon).", "r²SCAN relaxation, 125 runs (157 atoms): 120 to 1,118 s each on 16 vCPUs (AMD EPYC, Intel Xeon).", "HSE06 single point, 4 runs (157 atoms): 373 to 488 s each on 16 vCPUs (AMD EPYC)."]}